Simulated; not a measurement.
{"material": "amorphous SiO₂/largely crystalline HfO₂ with an oxide layer of 75% Ti and 25% Te", "family": "dipole layers between amorphous silica and largely crystalline hafnia", "design": {"dopant": "Ti", "codopant": "Te", "share": 25}, "added_cations_1e14_per_cm2": {"Te": 1.81, "Ti": 5.44}, "method": "Learned potentials made this structure. NEP89 quenched the two films, and PET-MAD relaxed them, and then, with every mass set to 25 u, melted the middle of the stack at 5000 K, held it at 3200 K for 4.5 ps, cooled it to 1400 K in 9 ps and then to 100 K, and relaxed it. r²SCAN at 500 eV (PAW, Γ point, dipole correction) then relaxed it for up to 12 steps, towards 0.12 eV/Å. Atoms tagged 0 stayed where the potentials put them, and those tagged 2 moved as one body. The undoped stacks' and crystalline oxides' values were calculated beforehand in the DFT code, with the same PAW files. A threshold shift is the vacuum step of a blank, which is the same stack with a layer of HfO₂, less this stack's.", "check_against_measurements": "This method missed its check: for six elements, differences between mean shifts were 0.32 V off, where 0.25 was allowed and predicting no change gives 0.44. That supports a large change's direction, and not its size. The other quantities are unchecked. No measured shift was compared for Te. Measured with Ti alone, in other stacks: about +0.25 V for 1 nm of its oxide (Maeng et al., Applied Physics Letters 96, 082905, 2010).", "limits": "There is no silicon channel, gate metal or fixed charge, and the layer was put at the interface by hand. The potentials have no explicit long-range electrostatics. PET-MAD's energies favour large dipoles more than r²SCAN's do, so it probably exaggerates differences between layers. The slab's free faces can set its gap. The melt's height is fixed by an assumed volume for each oxide, which the added thickness mostly repeats.", "note": "This is one small glass. Its step scatters from glass to glass by 0.6 to 1.2 V, depending on the layer, so only the mean of many is a prediction. A state's shares are as the DFT code divides it among the atoms, and another division would give other shares.", "zero_of_the_shifts": "The blank only adds HfO₂ to HfO₂, which should shift nothing, yet its vacuum step lies 0.26 ± 0.05 V from that of the stack with no layer, for an unknown cause. So the zero of these shifts is unsure by about that much, and those from the blank were mostly more negative than the measured ones.", "threshold_shift_of_all_cells_V": {"mean": -0.373, "standard_error": 0.063, "cells": 126, "mean_from_the_stack_with_no_layer": -0.104}, "r2SCAN": {"vacuum_step_hafnia_less_silica_eV": -1.554, "slab_gap_eV": 3.181, "highest_filled_state_shares": {"O": 0.87, "Si": 0.01, "Hf": 0.03, "Ti": 0.01, "Te": 0.08}, "lowest_empty_state_shares": {"O": 0.21, "Si": 0.0, "Hf": 0.05, "Ti": 0.74, "Te": 0.0}, "threshold_shift_V": 0.383, "largest_force_left_eV_per_angstrom": 0.053, "dopants": {"Te": {"effective_coordination_number": 4.39, "oxygen_bond_angstrom": 2.0, "share_of_its_oxygens_on_Si": 0.33, "share_of_its_oxygens_on_Hf": 0.56}, "Ti": {"effective_coordination_number": 4.63, "oxygen_bond_angstrom": 1.891, "share_of_its_oxygens_on_Si": 0.15, "share_of_its_oxygens_on_Hf": 0.88}}, "Si_O_Si_bridges": 44, "oxygens_on_one_Si": 8, "O_O_bonds": 0}, "structure_from_the_learned_potentials": {"cell_angstrom": [10.5, 10.5, 29.0], "elements": "O O O O O Si Si O O O O O O O Si O O Si O O O Si Si Si Si O O Si O O O Si O Si O O O O O O O Si O O O Si O Si O O Si Si O O Si O Si O O Si Si O O O Si O Si O O Si O Si Hf Hf Hf Hf Hf O O O O Hf O O Hf O Hf Hf Hf O O O O Hf O Hf O O O O O O O O O O O O O O O Hf Hf O Hf O Hf O O O Hf O Hf O O O O Hf O Hf O Hf Hf Hf O O O O O O O O O Hf O O O O O O Ti O Ti Ti O O Te O O O O Ti Ti O O Te O Ti", "tags": "111011110011111000011110100010110000011011011000010000010010110001100001212121212122212122111222111222212211211212212212111122111111212212212211111111111111111111111111", "positions_angstrom": [[3.687, 9.447, 12.758], [2.604, 7.89, 10.758], [2.791, 4.585, 9.696], [6.349, 4.383, 5.781], [6.928, 9.203, 8.943], [3.513, 7.93, 12.134], [2.087, 7.178, 14.844], [5.002, 7.423, 11.772], [3.03, 7.819, 6.133], [0.044, 4.913, 8.511], [10.334, 0.398, 9.843], [7.034, 2.965, 11.804], [9.928, 9.847, 12.192], [6.768, 5.553, 11.832], [2.748, 1.277, 10.853], [4.617, 9.996, 6.302], [5.6, 1.878, 5.787], [1.66, 4.864, 8.568], [2.139, 3.711, 7.535], [2.836, 7.118, 13.382], [7.575, 8.153, 11.621], [5.92, 4.158, 11.826], [2.493, 8.933, 9.475], [7.954, 4.515, 6.045], [6.471, 7.014, 11.215], [3.749, 8.804, 8.482], [10.024, 2.492, 7.467], [2.183, 3.877, 5.914], [7.559, 1.03, 10.076], [4.959, 3.397, 7.86], [1.323, 1.49, 11.632], [8.163, 2.292, 10.877], [3.728, 3.622, 5.485], [8.817, 10.15, 6.181], [9.662, 0.844, 5.45], [1.021, 2.878, 5.319], [1.15, 9.013, 8.48], [5.134, 3.967, 10.421], [6.443, 6.759, 9.595], [2.187, 6.271, 7.972], [9.599, 7.467, 12.977], [4.06, 3.543, 9.291], [5.723, 0.973, 8.26], [9.66, 8.405, 10.095], [2.564, 10.324, 10.24], [6.803, 7.678, 8.332], [1.872, 5.429, 5.506], [10.202, 9.527, 8.964], [5.679, 7.827, 7.163], [5.315, 10.316, 10.7], [5.149, 3.364, 6.233], [10.038, 2.383, 5.839], [9.385, 9.998, 7.682], [8.171, 4.303, 7.661], [5.798, 0.552, 6.678], [3.292, 2.146, 9.608], [9.48, 3.697, 8.409], [8.848, 3.365, 5.299], [9.272, 1.782, 11.931], [4.233, 8.568, 6.968], [9.216, 8.434, 11.71], [8.963, 3.268, 9.861], [7.244, 10.468, 6.298], [8.555, 5.945, 5.529], [9.135, 7.288, 6.248], [4.466, 1.06, 14.454], [6.35, 0.105, 9.508], [8.223, 7.359, 7.607], [0.26, 7.228, 6.426], [1.817, 6.752, 6.461], [8.934, 8.699, 5.446], [10.396, 0.722, 11.436], [1.081, 1.359, 23.265], [5.357, 4.813, 19.553], [3.675, 3.109, 22.18], [0.141, 8.406, 19.62], [8.924, 6.609, 22.157], [4.07, 2.989, 19.774], [2.559, 4.858, 21.884], [3.954, 6.688, 20.062], [7.804, 4.86, 21.872], [8.046, 6.521, 18.21], [5.046, 3.113, 23.653], [7.488, 10.104, 23.69], [6.34, 1.358, 23.276], [2.461, 10.371, 16.366], [3.676, 6.611, 22.177], [0.215, 4.968, 19.644], [8.922, 10.109, 22.156], [2.232, 3.107, 23.701], [9.952, 1.093, 14.885], [1.217, 3.141, 16.505], [6.469, 7.742, 17.585], [6.341, 4.859, 23.273], [10.29, 3.109, 23.632], [1.085, 4.857, 23.267], [9.246, 3.004, 19.93], [4.079, 3.109, 16.356], [6.579, 9.917, 19.573], [5.085, 1.365, 21.695], [5.086, 8.359, 21.693], [7.489, 6.609, 23.688], [2.231, 6.61, 23.694], [2.149, 1.338, 18.441], [7.805, 8.358, 21.869], [10.333, 1.362, 21.675], [6.551, 6.558, 19.787], [1.274, 3.271, 19.599], [10.333, 8.363, 21.677], [5.563, 5.975, 15.524], [6.927, 2.84, 15.007], [6.342, 8.357, 23.272], [10.399, 4.601, 16.283], [7.489, 3.11, 23.69], [1.084, 8.36, 23.264], [4.08, 8.331, 18.04], [3.674, 10.112, 22.176], [5.045, 10.112, 23.648], [10.106, 0.46, 17.767], [2.23, 10.11, 23.697], [0.345, 10.267, 15.938], [6.548, 3.158, 19.893], [5.458, 1.384, 19.549], [7.312, 1.509, 18.386], [10.292, 6.61, 23.631], [5.045, 6.611, 23.653], [9.019, 6.394, 16.166], [5.423, 8.227, 19.571], [1.543, 8.555, 18.104], [2.696, 6.758, 18.36], [8.933, 2.932, 16.837], [2.673, 3.363, 17.808], [8.922, 3.11, 22.157], [0.374, 1.399, 19.552], [2.557, 1.362, 21.882], [10.333, 4.858, 21.679], [4.62, 0.674, 17.789], [2.56, 8.363, 21.883], [5.083, 4.864, 21.694], [9.17, 10.274, 19.95], [10.289, 10.115, 23.63], [7.804, 1.359, 21.878], [9.221, 6.56, 20.037], [5.35, 3.992, 15.126], [1.305, 10.117, 19.979], [1.289, 6.708, 19.887], [9.118, 8.31, 18.299], [3.105, 7.014, 16.106], [5.03, 4.066, 13.163], [9.37, 4.87, 18.165], [7.994, 3.288, 18.526], [1.388, 5.256, 17.822], [5.065, 7.524, 16.34], [8.748, 2.522, 15.056], [0.87, 6.088, 15.029], [9.304, 9.019, 15.603], [5.07, 0.272, 12.686], [6.849, 4.73, 18.015], [5.049, 9.125, 15.516], [3.941, 5.099, 18.124], [9.598, 3.957, 14.546], [2.739, 10.106, 18.554], [4.206, 0.229, 16.012], [3.853, 1.552, 12.028], [3.988, 10.108, 20.025], [8.138, 10.164, 18.246], [1.109, 8.501, 14.918], [9.827, 7.481, 14.854]]}, "structure_after_r2SCAN": {"cell_angstrom": [10.5, 10.5, 29.0], "elements": "O O O O O Si Si O O O O O O O Si O O Si O O O Si Si Si Si O O Si O O O Si O Si O O O O O O O Si O O O Si O Si O O Si Si O O Si O Si O O Si Si O O O Si O Si O O Si O Si Hf Hf Hf Hf Hf O O O O Hf O O Hf O Hf Hf Hf O O O O Hf O Hf O O O O O O O O O O O O O O O Hf Hf O Hf O Hf O O O Hf O Hf O O O O Hf O Hf O Hf Hf Hf O O O O O O O O O Hf O O O O O O Ti O Ti Ti O O Te O O O O Ti Ti O O Te O Ti", "tags": "111011110011111000011110100010110000011011011000010000010010110001100001212121212122212122111222111222212211211212212212111122111111212212212211111111111111111111111111", "positions_angstrom": [[3.772, 9.346, 12.669], [2.63, 7.85, 10.668], [2.781, 4.578, 9.696], [6.349, 4.383, 5.781], [6.954, 9.178, 8.942], [3.648, 7.865, 11.946], [2.466, 6.921, 14.537], [5.143, 7.485, 11.53], [3.03, 7.819, 6.133], [0.044, 4.913, 8.511], [10.317, 0.381, 9.869], [7.055, 2.917, 11.674], [9.997, 9.73, 12.148], [6.82, 5.499, 11.813], [2.764, 1.253, 10.855], [4.617, 9.996, 6.302], [5.6, 1.878, 5.787], [1.66, 4.864, 8.568], [2.139, 3.711, 7.535], [3.148, 6.83, 13.075], [7.698, 8.057, 11.612], [5.965, 4.11, 11.764], [2.486, 8.937, 9.446], [7.954, 4.515, 6.045], [6.6, 6.944, 11.147], [3.749, 8.804, 8.482], [10.024, 2.492, 7.467], [2.183, 3.877, 5.914], [7.585, 0.934, 10.084], [4.959, 3.397, 7.86], [1.339, 1.462, 11.651], [8.205, 2.211, 10.841], [3.728, 3.622, 5.485], [8.817, 10.15, 6.181], [9.662, 0.844, 5.45], [1.021, 2.878, 5.319], [1.15, 9.013, 8.48], [5.122, 3.988, 10.397], [6.578, 6.665, 9.54], [2.187, 6.271, 7.972], [9.868, 7.241, 12.696], [4.047, 3.54, 9.284], [5.723, 0.973, 8.26], [9.685, 8.347, 10.001], [2.527, 10.311, 10.234], [6.803, 7.678, 8.332], [1.872, 5.429, 5.506], [10.202, 9.527, 8.964], [5.679, 7.827, 7.163], [5.228, 10.265, 10.535], [5.149, 3.364, 6.233], [10.038, 2.383, 5.839], [9.385, 9.998, 7.682], [8.171, 4.303, 7.661], [5.798, 0.552, 6.678], [3.285, 2.143, 9.614], [9.48, 3.697, 8.409], [8.848, 3.365, 5.299], [9.261, 1.685, 11.972], [4.233, 8.568, 6.968], [9.329, 8.321, 11.609], [9.034, 3.184, 9.857], [7.244, 10.468, 6.298], [8.555, 5.945, 5.529], [9.135, 7.288, 6.248], [4.835, 0.972, 14.26], [6.362, 0.078, 9.459], [8.223, 7.359, 7.607], [0.26, 7.228, 6.426], [1.817, 6.752, 6.461], [8.934, 8.699, 5.446], [10.438, 0.65, 11.47], [1.624, 1.088, 22.778], [5.866, 4.555, 19.063], [4.218, 2.838, 21.693], [0.618, 8.112, 19.14], [9.467, 6.338, 21.67], [4.59, 2.725, 19.337], [3.102, 4.587, 21.398], [4.481, 6.446, 19.584], [8.347, 4.589, 21.385], [8.504, 6.257, 17.721], [5.589, 2.842, 23.167], [8.031, 9.832, 23.203], [6.883, 1.086, 22.789], [2.92, 10.071, 16.025], [4.219, 6.34, 21.69], [0.702, 4.703, 19.162], [9.465, 9.838, 21.669], [2.776, 2.836, 23.214], [10.473, 0.88, 14.383], [1.724, 2.861, 16.062], [6.944, 7.555, 17.155], [6.884, 4.588, 22.787], [10.833, 2.838, 23.145], [1.628, 4.585, 22.78], [9.756, 2.712, 19.419], [4.654, 2.808, 16.138], [7.119, 9.66, 19.124], [5.628, 1.094, 21.208], [5.629, 8.088, 21.206], [8.032, 6.338, 23.201], [2.774, 6.338, 23.207], [2.661, 1.078, 18.034], [8.348, 8.087, 21.382], [10.876, 1.091, 21.188], [7.054, 6.273, 19.293], [1.777, 3.013, 19.174], [10.876, 8.092, 21.19], [6.075, 5.813, 15.167], [7.399, 2.659, 14.532], [6.885, 8.085, 22.785], [10.872, 4.272, 15.839], [8.032, 2.839, 23.203], [1.628, 8.089, 22.778], [4.547, 8.105, 17.584], [4.217, 9.841, 21.69], [5.588, 9.841, 23.162], [10.596, 0.246, 17.295], [2.773, 9.839, 23.211], [0.816, 10.066, 15.482], [7.079, 2.924, 19.389], [5.993, 1.13, 19.087], [7.81, 1.24, 17.896], [10.834, 6.339, 23.144], [5.588, 6.34, 23.166], [9.372, 6.138, 15.742], [5.924, 7.985, 19.09], [1.999, 8.253, 17.651], [3.174, 6.491, 17.923], [9.398, 2.676, 16.276], [3.148, 3.102, 17.419], [9.465, 2.839, 21.67], [0.873, 1.135, 19.091], [3.1, 1.09, 21.395], [10.876, 4.586, 21.192], [5.141, 0.367, 17.384], [3.103, 8.092, 21.397], [5.626, 4.593, 21.207], [9.693, 10.004, 19.461], [10.832, 9.844, 23.144], [8.347, 1.087, 21.392], [9.734, 6.291, 19.546], [5.869, 3.792, 14.965], [1.799, 9.828, 19.51], [1.794, 6.428, 19.454], [9.574, 8.04, 17.836], [3.55, 6.758, 15.726], [5.157, 3.936, 13.136], [9.821, 4.587, 17.698], [8.495, 3.014, 17.997], [1.853, 4.988, 17.381], [5.529, 7.337, 15.911], [9.215, 2.297, 14.445], [1.25, 5.855, 14.718], [9.738, 8.838, 15.244], [5.186, 0.138, 12.496], [7.294, 4.437, 17.438], [5.529, 8.9, 15.006], [4.411, 4.847, 17.685], [10.12, 3.727, 14.044], [3.196, 9.818, 18.132], [4.665, -0.074, 15.672], [3.908, 1.438, 11.999], [4.512, 9.818, 19.566], [8.633, 9.895, 17.764], [1.524, 8.263, 14.567], [10.205, 7.261, 14.536]]}, "run_times": ["melt and quench of 2 cells with the learned potential PET-MAD, 64 runs (168 atoms): 2,744 to 5,994 s each on 4 vCPUs (AMD EPYC, Intel Xeon).", "r²SCAN relaxation, 128 runs (168 atoms): 97 to 1,153 s each on 16 vCPUs (AMD EPYC, Intel Xeon).", "HSE06 single point, 4 runs (168 atoms): 422 to 689 s each on 16 vCPUs (AMD EPYC, Intel Xeon)."]}